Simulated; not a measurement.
{"formula": "Zn2MoO4(SeO3)", "space_group": "P2_1", "property": "relaxed structure and formation energy", "method": {"name": "r²SCAN", "program": "dft", "known_error": "On oxides and halides in our tests, it missed measured formation enthalpies by 0.07 eV per atom and volumes by 1% on average. Its competing phases and elements may have used one too. Put on one zero, their energies agreed within 0.13 meV per atom in nine of ten, but about one magnetic run in fifty ended in another state."}, "notes": ["A learned potential took the relaxation's first steps, and DFT finished it. No distortion of lower symmetry was looked for, except any that an order of spins or orbitals brings, so the crystal may be unstable against one.", "The hull is built from a list of measured and predicted phases of these elements, in the same method. Most of those were relaxed by a learned potential and then loosely by DFT, which in a few left the potential's cell as it was.", "In our tests the cohesive energies of 22 transition metals missed by 0.4 eV per atom on average, and a compound carries its elements' errors in proportion.", "A label such as Zn1 counts that element's sites, in the structure's order.", "The formation energy is relative to hcp Zn, bcc Mo, trigonal Se and O₂ molecules.", "Our list of phases has no other structure of this formula, so none was compared.", "In a wide-gap oxide of Ti, V, Nb, Ta, Mo or W, the gap in r²SCAN is typically 0 to 15% below the measured edge of absorption, by our tests."], "values": {"formation_energy_eV_per_atom": -1.624, "energy_above_hull_meV_per_atom": 0, "cohesive_energy_eV_per_atom": 4.44, "band_gap_eV": 4.16, "gap_is_direct": true, "least_direct_gap_eV": 4.16, "density_g_per_cm3": 4.53, "volume_Å3_per_atom": 13.91, "magnetic_order": "none", "dimensions_of_bonding": 3, "is_polar": true, "nearest_neighbours_Å": {"Se–O": 1.72, "Mo–O": 1.75, "Zn–O": 1.95}, "neighbours": {"Zn1": "6 O at 1.96 to 2.25 Å [ZnO₆ octahedron, uneven bonds, angles 69 to 106°]", "Zn2": "5 O (4 at 1.95 to 1.99 and 1 at 2.76 Å) [1 more O at 2.97 Å]", "Mo": "4 O at 1.75 to 1.79 Å [MoO₄ tetrahedron]", "Se": "3 O (2 at 1.72 and 1 at 1.73 Å) [SeO₃ trigonal pyramid]", "O1 and O2": "1 Se at 1.72 to 1.73 Å and 2 Zn (1 at 1.95 to 1.96 and 1 at 2.21 to 2.25 Å)", "O3, O4 and O7": "1 Mo at 1.75 to 1.77 Å and 1 Zn at 1.95 to 2.03 Å (Mo–O–Zn 136 to 149°)", "O5": "1 Se at 1.72 Å and 2 Zn at 1.99 and 2.13 Å", "O6": "1 Mo at 1.79 Å and 2 Zn at 2.06 and 2.76 Å"}, "shortest_distances_of_other_pairs_Å": {"Zn–Mo": 3.35, "Zn–Zn": 3.48}, "lowest_mixture_of_other_formulas": [{"formula": "ZnMoO4", "space_group": "P2/c", "share_of_atoms": 0.545, "formation_energy_eV_per_atom": -1.983, "structure_is_from": "the Materials Project"}, {"formula": "ZnSeO3", "space_group": "Pbca", "share_of_atoms": 0.455, "formation_energy_eV_per_atom": -1.193, "structure_is_from": "the Materials Project"}], "energy_above_that_mixture_meV_per_atom": 0}, "measured": ["Measured at 293 K: a = 5.181 Å, b = 8.324 Å, c = 7.154 Å and β = 98.41° (Nguyen et al., Inorganic Chemistry, 2011; COD 4325286). The relaxed volume is 0.2% larger. In the measured cell, the relaxed fractional coordinates put every atom within 0.09 Å of its measured place.", "Measured: density 4.545 g/cm³ (monoclinic, X-ray density).", "Measured: volume 13.87 Å³/atom (293 K, diffraction)."], "structure": {"cell": {"a": 5.146, "b": 8.321, "c": 7.228, "beta": 98.66}, "sites": [["Zn", "2a", 0.0345, 0, 0.2726], ["Zn", "2a", 0.4394, 0.1767, 0.9853], ["Mo", "2a", 0.4272, 0.665, 0.4836], ["Se", "2a", 0.0391, 0.8783, 0.8854], ["O", "2a", 0.1664, 0.3426, 0.9512], ["O", "2a", 0.2043, 0.6993, 0.8799], ["O", "2a", 0.2206, 0.514, 0.5517], ["O", "2a", 0.2522, 0.846, 0.4498], ["O", "2a", 0.2594, 0.9773, 0.0489], ["O", "2a", 0.2946, 0.1869, 0.338], ["O", "2a", 0.478, 0.109, 0.7327]], "relaxed_in": "r²SCAN", "before_relaxation": {"source": "a measured one from the Crystallography Open Database", "space_group": "P2_1", "cell": {"a": 5.181, "b": 8.324, "c": 7.154, "beta": 98.41}, "sites": [["Zn", "2a", 0.0326, 0, 0.2727], ["Zn", "2a", 0.4387, 0.1808, 0.9939], ["Mo", "2a", 0.4259, 0.6681, 0.4849], ["Se", "2a", 0.0429, 0.8792, 0.8822], ["O", "2a", 0.1622, 0.3446, 0.9532], ["O", "2a", 0.2018, 0.6987, 0.8757], ["O", "2a", 0.2207, 0.5145, 0.5447], ["O", "2a", 0.2507, 0.8475, 0.4551], ["O", "2a", 0.2667, 0.9731, 0.0444], ["O", "2a", 0.304, 0.1872, 0.3297], ["O", "2a", 0.4735, 0.1173, 0.7305]]}}, "notes_on_the_results": {"notes": ["Through its 6 O, Zn1 shares edges with 1 Zn and 1 Se, and corners with 2 Zn (Zn–O–Zn 125 to 139°), 3 Mo and 1 Se. Through its 5 O, Zn2 shares an edge with 1 Zn, and corners with 2 Zn (Zn–O–Zn 125 to 139°), 2 Mo and 3 Se. Through its 4 O, Mo shares corners with 5 Zn. Through its 3 O, Se shares an edge with 1 Zn, and corners with 4 Zn.", "The ZnMoO₄ in the mixture lies 2 meV per atom below a measured form, which is in space group P-1 (COD 1528282).", "The relaxed crystal is itself among the listed phases, one from the Materials Project, and the Materials Project or the COD lists a sample in its space group.", "No moments survive from a start with parallel spins.", "The band gap is direct, at Γ. The valence bands are as high at a point near k = (0.01, 0.17, −0.05), to within 0.01 eV. Here k is in the reciprocal axes of the conventional cell."]}, "run_times": {"relaxation_and_ground_state": ["The learned potential PET-MAD, first guess at the structure, which DFT may not use (22 atoms): 18 s on 4 vCPUs (AMD EPYC).", "r²SCAN single point (22 atoms, 36 k-points, spin-polarised): 33 s on 4 vCPUs (AMD EPYC).", "r²SCAN single point (22 atoms, 126 k-points): 12 s on 16 vCPUs (AMD EPYC).", "r²SCAN relaxation (22 atoms, 36 k-points, 6 steps): 14 s on 16 vCPUs (AMD EPYC).", "r²SCAN single point with band energies (22 atoms, 36 k-points, bands at 94 k-points): 38 s on 16 vCPUs (Intel Xeon).", "r²SCAN single point with band energies, 2 runs (22 atoms, 36 k-points): 16 s (bands at 8 k-points) and 17 s (bands at 12 k-points) on 4 vCPUs (AMD EPYC).", "Together these used 23 vCPU-minutes."]}}